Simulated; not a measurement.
{"formula": "Pt9Cu2Au", "space_group": "P4/mmm", "property": "plasma frequency and Fermi velocity", "method": {"name": "r²SCAN", "program": "The DFT code and BoltzTraP2 26.3.1", "known_error": "In our tests on 28 metals, its plasma frequencies missed the measured ones by 13% in the median and were mostly too high, most of all in the magnets Fe and FeSn, at 1.7 and 2.6 times the measured."}, "notes": ["BoltzTraP2 interpolated the bands from 5100 irreducible k-points. The sums over the Fermi surface are at 300 K, without spin–orbit coupling. The plasma frequency is Drude's, unscreened. All electrons are taken to have one mean free path λ, which isn't calculated. Correlations that make electrons heavier are left out."], "structure": {"cell": {"a": 3.903, "c": 11.719}, "sites": [["Pt", "1a", 0, 0, 0], ["Pt", "2e", 0, 0.5, 0.5], ["Pt", "2g", 0, 0, 0.338], ["Pt", "4i", 0, 0.5, 0.1759], ["Cu", "2h", 0.5, 0.5, 0.3367], ["Au", "1c", 0.5, 0.5, 0]], "relaxed_in": "r²SCAN", "starting_structure": "a calculated one from the Alexandria database"}, "values": {"plasma_frequency_eV": 5.44, "rms_fermi_velocity_1e5_m_per_s": 4.37, "resistivity_times_mean_free_path_1e-16_ohm_m2": 8.36, "lowest_plasma_frequency_eV": 5.14, "highest_plasma_frequency_eV": 5.59, "resistivity_times_mean_free_path_along_best_axis_1e-16_ohm_m2": 8.07, "resistivity_times_mean_free_path_along_worst_axis_1e-16_ohm_m2": 9.0}, "ground_state": {"method": "r²SCAN", "program": "dft", "energy_above_hull_meV_per_atom": 25, "magnetic_order": "none"}, "notes_on_the_results": {"notes": ["The plasma frequency is 5.59 eV in the ab plane and 5.14 along c, with a root mean square of 5.44. On their own k-mesh, these sums have 0.88 states per eV and atom at the Fermi level.", "The resistivity times λ is 8.07 × 10⁻¹⁶ Ω m² in the ab plane and 9.00 along c, with a harmonic mean of 8.36."]}, "run_times": {"this_property": ["r²SCAN single point with band energies (12 atoms, 256 k-points, bands at 56 k-points): 31 s on 4 vCPUs (Intel Xeon).", "r²SCAN single point with band energies, 18 runs (12 atoms, 256 k-points): from 14 s (bands at 300 k-points) to 53 s (bands at 728 k-points) on 16 vCPUs, summing to 7.8 min.", "BoltzTraP2, band interpolation and Boltzmann transport, 5 runs (12 atoms, 12 bands): from 5 s (56 irreducible k-points) to 25 s (1,836 irreducible k-points) on 4 vCPUs (AMD EPYC), summing to 51 s.", "BoltzTraP2, band interpolation and Boltzmann transport (12 atoms, 12 bands, 5,100 irreducible k-points): 2.2 min on 32 vCPUs (Intel Xeon).", "Together these used 3.4 vCPU-hours."]}}